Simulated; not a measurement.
{"formula": "Y4SbAs2", "space_group": "Cmcm", "property": "Bader charges", "method": {"name": "r²SCAN+rVV10, with Bader's analysis of the density", "program": "our DFT code", "known_error": "In our tests on over 100 crystals, our DFT code's and VASP's mean charges of an element differed by 0.01 e in the median, and by about 0.3 e at most, in perchlorates, where our DFT code's match a calculation with all the electrons."}, "notes": ["Sites are numbered by element in the order of the structure's list, and are given only where an element's atoms differ by 0.05 e or more.", "A Bader charge is not an oxidation state: in a salt it's usually smaller, and in an alloy it also counts how the atoms share the space.", "Our own script averages the atoms' charges, and gives any maximum of the density on a bond between two like atoms of a non-metal or metalloid to those atoms.", "Electrons between the atoms, as in an electride, count as an atom's unless the density has a maximum there.", "The values leave out spin–orbit coupling."], "caution": "The crystal's structure or ground state is in some doubt; see the notes after the results.", "values": {"mean_charges_e": {"Y": 1.55, "Sb": -2.01, "As": -2.1}, "charges_of_unlike_sites_e": {"Y1": 1.71, "Y2": 1.54, "Y3": 1.48}, "mean_basin_volumes_Å3": {"Y": 18.7, "Sb": 45.1, "As": 34.7}}, "structure": {"cell": {"a": 4.142, "b": 13.432, "c": 13.597}, "sites": [["Y", "4a", 0, 0, 0], ["Y", "4c", 0, 0.4429, 0.25], ["Y", "8f", 0, 0.2669, 0.6194], ["Sb", "4c", 0, 0.1083, 0.25], ["As", "8f", 0, 0.3656, 0.0606]], "relaxed_in": "r²SCAN+rVV10", "starting_structure": "a calculated one from the Alexandria database"}, "ground_state": {"method": "r²SCAN+rVV10", "program": "our DFT code", "energy_above_hull_meV_per_atom": 41, "magnetic_order": "antiferromagnetic"}, "notes_on_the_results": {"notes": ["The remaining notes are on the crystal's structure and ground state.", "Only some starts reach its moments, and DFT often gives such a metal moments that the real one lacks, so this one's may not be real."]}, "run_times": {"this_property": ["Our DFT code, r²SCAN+rVV10 single point with Bader charges, 2 runs (28 atoms, 120 k-points, spin-polarised): 2.6 to 3.3 min each on 16 vCPUs (Intel Xeon)."]}}